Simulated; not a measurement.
{"formula": "YNbO4", "space_group": "C2/c", "property": "point defect", "of": {"defect": "Y on Nb's site"}, "method": {"name": "r²SCAN supercell at one k-point, searched from several starting structures in PBEsol, relaxed in VASP, given its energies by single points in our DFT code, corrected for its size, and set against HSE06's band edges", "program": "VASP 6.6.1 for the supercells' structures, with our DFT code for their energies, our DFT code for the band edges and the permittivity, and pydefect 0.10.1 for the correction", "known_error": "This sort of defect wasn't checked systematically, but donors' levels deeper than 0.1 eV were 0.4 eV from measured ones on average, and anion vacancies' 0.6 eV, and localised holes were up to 0.8 eV too deep; formation energies were 0.5 eV off for Schottky and Frenkel pairs, nearly all in halides, and a like calculation of neutral oxygen vacancies was 0.8 eV off. All those tests but the oxygen vacancies' had VASP's energies for the supercells, and not our DFT code's. The cells weren't relaxed again in our DFT code, which would usually change the energies only slightly. A capture's relaxation and emission peak are more sensitive to that."}, "notes": ["Charges from 0 to −2 were calculated, in a supercell of 60 atoms whose images lie 9.8 Å apart. There, at one mean-value k-point, away from Γ, VASP relaxed nine defect structures with PBEsol, and then, with r²SCAN, the best at each charge that the defect held. A relaxation stops, often at its first step in the second functional, once it is predicted to gain under 4 meV more in the first or 8 meV in the second, and that gain is counted. One that runs out of steps may have up to 50 meV left. The size correction (after Kumagai and Oba) uses a static permittivity of 13 to 30 by axis.", "The remaining notes are on the crystal's structure and ground state.", "In a wide-gap oxide of Ti, V, Nb, Ta, Mo or W, the gap in r²SCAN is typically 0 to 15% below the measured edge of absorption, by our tests."], "caution": "Some of these results are doubtful; see the notes after them.", "structure": {"cell": {"a": 7.084, "b": 10.985, "c": 5.093, "beta": 131.81}, "sites": [["Y", "4e", 0, 0.1285, 0.25], ["Nb", "4e", 0, 0.6081, 0.25], ["O", "8f", 0.1604, 0.2896, 0.6617], ["O", "8f", 0.2469, 0.4675, 0.2017]], "relaxed_in": "r²SCAN", "starting_structure": "a measured one from the Crystallography Open Database"}, "values": {"host_band_gap_eV": 5.24, "stable_charges": [0, -1, -2], "further_charges_may_be_stable": true, "transition_levels": [{"charges": "0/-1", "above_valence_band_eV": null, "below_conduction_band_eV": null}, {"charges": "-1/-2", "above_valence_band_eV": 1.41, "below_conduction_band_eV": 3.83, "kind": "hole localised at the defect"}], "formation_energy_with_fermi_level_at_valence_band_top_eV": {"0": null, "-1": 4.48, "-2": 5.89}, "formation_energy_with_fermi_level_in_mid_gap_eV": 0.65, "growth_for_these_energies": {"favours_the_defect": "most", "chemical_potentials_from_elements_at_0_K_eV": {"Y": -8.04, "Nb": -8.34}, "in_equilibrium_with": ["O₂ gas at 1000 K and 1 bar", "solid Y₁₁Nb₃O₂₄ (structure by analogy)"]}, "opposite_growth": {"chemical_potentials_from_elements_at_0_K_eV": {"Y": -4.77, "Nb": -0.74}, "in_equilibrium_with": ["solid NbO₂ from the Materials Project"], "adds_to_formation_energy_eV": 4.32}, "unpaired_electrons": {"0": null, "-1": 1, "-2": 0}, "capture_of_a_carrier": {"charge_before": -1, "captures": "electron", "zero_phonon_line_eV": 3.82, "relaxation_energy_eV": 1.15, "mean_phonon_energy_meV": 50, "huang_rhys_factor": 23.1, "classical_barrier_to_nonradiative_capture_eV": 1.55, "emission_peak_if_radiative_eV": 2.67, "emission_width_at_300_K_eV": 0.65}}, "ground_state": {"method": "r²SCAN", "program": "our DFT code", "energy_above_hull_meV_per_atom": 0, "magnetic_order": "none"}, "notes_on_the_results": {"notes": ["Aligned by the mean electrostatic potential, HSE06's valence-band top lies 0.71 eV below r²SCAN's, and its conduction-band bottom 0.43 eV above r²SCAN's, whose gap is 4.10 eV with the supercell's settings. Unless it is said below, a deep level stays put while those edges move, so its depth changes by that edge's shift.", "The formation energies and levels are from single points in our DFT code with r²SCAN, at the same k-point, on the structures that VASP relaxed: the perfect cell's and the defect's at charges of 0, −1 and −2, and also as the trapped hole distorts it. The elements' energies are our DFT code's too, as the chemical potentials are. The structures, the spins, the orbitals that decide which states count and the relaxation that follows a capture are VASP's. So are r²SCAN's own gap and band edges above, and the energy by which the perfect crystal traps a carrier, which therefore compares only roughly with the energies here.", "The level (0/−1) isn't settled, since if the localised hole comes out too deep, it comes out too near the valence band. At the level (−1/−2) the hole is localised on a single O (one with 1 Nb and 3 Y neighbours). Its energy is taken from the orbital that it empties, in the distorted cell with that orbital filled, since r²SCAN would spread it out, and moves with the valence-band top from r²SCAN to HSE06.", "At a charge of −2, it has 6 O at 2.13 to 2.54 Å, where Nb had 6 O at 1.85 to 2.47 Å. At a charge of 0, it has 6 O at 2.12 to 2.26 Å, where Nb had 4 O at 1.85 to 1.92 Å, and 2 O atoms have moved 1.0 Å off their sites. At a charge of −1 the defect has the localised hole. 68% of its orbital is on one O, with 10% on another O nearby. The first O's 3 bonds to Y, of 2.13 to 2.23 Å, lengthen by 0.06 Å, and its bond to Nb, of 2.51 Å, lengthens by 0.38 Å. The O moves 0.24 Å relative to those neighbours.", "At a charge of −1 the defect can capture an electron from the conduction-band bottom, which frees 3.82 eV. The atoms then move, by 3.4 amu^½ Å in mass-weighted distance, and give 1.15 eV to phonons, so the emission peaks at 2.67 eV. Of that relaxation, 0.38 eV is the correction for the cell's size, mostly for the ions' polarisation beyond it. The motion and its forces are only those within the cell. By the forces that set off that motion, the phonons' mean energy is 50 meV, and so the Huang–Rhys factor is 23. That makes the band 0.57 eV wide at half its height in the cold, and 0.65 eV at 300 K. The two states' parabolas cross 1.5 eV up, which is the classical barrier to capture without light. Any error in HSE06's gap passes into these energies. Stiff modes rule the phonons' mean energy, so the Huang–Rhys factor is a lower bound. The electron is taken from its band's edge, though by this method it first traps itself in this crystal, by 0.65 eV, which would lower the zero-phonon line by as much. In our tests in GaN, this method's emission peaks were 0.15 to 0.9 eV too low.", "No run was made at a positive charge, since the search stops where PBEsol shows no level of the defect's own for more holes, so such a state isn't ruled out.", "By this method a hole also traps itself in the perfect crystal, by 0.35 eV, so no more than the rest of its depth binds it to the defect.", "O₂ is taken as no richer than at 1000 K and 1 bar, and all else is at 0 K. With the Fermi level near enough to the conduction-band bottom its energy is below zero, so it would form until it had pushed the Fermi level back.", "This Y has no valence electron left to give once the defect's charge is −2, so at 0 the further holes are on the host's atoms, some of which may have formed a new bond. Only the nearest neighbours are listed, so longer bonds may be left out. Where Y has a partly filled d shell, its levels are less sure, since r²SCAN misplaces such a shell. In such a compound of Nb, HSE06's gap may be too wide as well as too narrow, and the levels' depths err with it. The edges' error also passes into the formation energies of charged states, and of those with a shallow or localised carrier.", "With two or more holes, this defect may have a lower structure than the search found, since two O atoms can then bond, and not every pair was tried. So the values that this is likeliest to change aren't given, and the others are for the structures that were found."]}, "run_times": {"this_property": ["Our DFT code, r²SCAN single point, 6 runs: from 4 s (12 atoms, 75 k-points) to 2.6 min (60 atoms, 1 k-point, spin-polarised, charged cell) on 4 vCPUs (Intel Xeon), summing to 7.1 min.", "Our DFT code, HSE06 single point with band energies (12 atoms, 45 k-points, bands at 6 k-points): 35 s on 16 vCPUs (Intel Xeon).", "Our DFT code, r²SCAN single point with band energies, 2 runs (12 atoms, 128 k-points): 9 s (bands at 4 k-points) and 33 s (bands at 15 k-points) on 4 vCPUs (Intel Xeon).", "Our DFT code, r²SCAN DFPT Γ-point phonons, permittivity and Born charges with their ground state (12 atoms, 75 k-points): 2.4 min on 16 vCPUs (Intel Xeon).", "pydefect, finite-size charge corrections, 16 runs: 2 to 4 s each on 4 vCPUs (AMD EPYC), summing to 39 s.", "Its runs, timed or not, include those on the perfect crystal, and any on an element, but not those behind its hull of competing phases."]}}